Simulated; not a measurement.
{"subject": "Diffusion of one Mo adatom on Co(0001) with a quarter monolayer of S", "series": ["Adatoms on Co(0001) with a quarter monolayer of S, in which the adatom changes", "Mo adatoms on Co(0001), with a quarter monolayer of an adsorbate, in which the adsorbate changes"], "substrate": "The cell has Co₆₄S₄ and one adatom, in 10.06 × 10.06 Å at 60°, and is 23.6 Å high. It was cut from the hcp crystal (a = 2.516 Å in RPBE, and r²SCAN+rVV10's c/a of 1.626), with close-packed rows along x, and its lowest 32 atoms are held. The added element's arrangement is a chosen model, p(2×2) and begun in the hcp hollows, and wasn't compared with others, such as mixed, clustered or misfitted ones. In RPBE the slab's moments of over 0.3 μB are all parallel. The clean slab was relaxed in each semilocal method, also from one random shake, which found nothing lower by over 0.02 eV. No other reconstruction was tried, whatever the real face does.", "method": {"RPBE": "Plane-wave PAW in the DFT code, with a cutoff of 420 eV (the middle of a smooth one), 3 × 3 k-points centred on Γ, Gaussian smearing of 0.15 eV extrapolated to zero, and a dipole correction. Spin is collinear, with a free moment. Each site and saddle is converged to 0.03 eV/Å on DFT's own forces, and each saddle's DFT curvature along its path is negative or nearly zero, unless a doubt says otherwise. Forces had an SCF tolerance of 1e-6 eV an atom, which is looser than the default. Each energy had the default, and the program's search for lower electronic states. In a magnetic slab that search keeps the order of the slab's moments.", "r²SCAN+rVV10": "Converged in the same way at its own lattice constant (-2.1%), with a cutoff of 510 eV. Its points began at RPBE's, and it had no search of its own for other sites or paths.", "search": "The learned potential PET-OMat-S v1.0.0, corrected to this case's 62 RPBE points, proposed the structures. From 9 unlike places it found 19 sites and traced 109 paths between sites. Exchange with the surface's atoms isn't covered. Every energy here is DFT's, but which sites a saddle joins, and the stability of each point in other directions, rest on that corrected potential.", "left_out": "The energies have no zero-point or thermal part, and no spin–orbit coupling. The cell is neutral, and the surface has no defects but those named."}, "known_errors": ["No measurement on a strained, capped, alloyed or partly covered metal was compared. Against 87 measured barriers on flat faces, mostly of metals, r²SCAN+rVV10's median error is 26% (0.08 eV), more often too high than too low, which misses our mark of 20%. Between cases that share an adatom or a substrate and differ by over 0.1 eV, it has the right order in 169 of 186 pairs, with a mean error of 47% of the mean difference. The measurements have errors too, and those of different laboratories sometimes differ severalfold. On the 67 that all three have, the median errors are 25% in r²SCAN+rVV10, 26% in PBEsol and 19% in RPBE.", "Against 26 measured adsorption energies of metal atoms, nearly all on metals, r²SCAN+rVV10's median error is 26% (0.53 eV; always guessing the measured median gives 15%), and it binds too strongly in 21. That misses our mark of 10%.", "A harder search from other starts, begun on another potential, was made for 24 random cases of this sort. It changed none of 31 barriers by over 0.03 eV, and 2 more had a value in only one of the searches. Rearranged structures are only met by chance, and it met one over 0.1 eV below the usual search's lowest in 1 of those cases. In one its lowest site was 1.6 eV (20%) higher.", "In 15 random cases on flat metals, two more layers with a finer k-mesh and more vacuum changed barriers by a mean of 0.01 eV (2% of their mean size) and at most 0.03 eV, and adsorption energies by a mean of 0.04 eV (1% or less of their mean size) and at most 0.14 eV. In 1 case the larger cell gave no barrier. In one more the two cells' lowest sites were unlike structures, 2.8 eV apart.", "In 11 random cases on flat metals, a wider cell changed barriers by a mean of 0.01 eV (3% of their mean size) and at most 0.07 eV, and adsorption energies by a mean of 0.04 eV (1% of their mean size) and at most 0.11 eV. In one more the two cells' lowest sites were unlike structures, 1.1 eV apart."], "meanings": "An adsorption energy is from the clean slab and the free atom, and is negative where the atom binds. A barrier for hopping is the highest saddle on the lowest route that was found from the adatom's lowest site to a copy of it, less that site's energy. A structure counts as rearranged, and not as a site, if an atom of the slab has left its place, or if the adatom lies over 2 Å below where it would touch the slab from above (by covalent radii). The capping S isn't counted in that height, so a site may lie between the caps or under them. At a site the S may have moved to the next hollow, but not off the slab.", "energies_eV": {"barrier for hopping, in the easiest direction": {"RPBE": 0.726, "r²SCAN+rVV10": 0.935}, "adsorption energy": {"RPBE": -4.615, "r²SCAN+rVV10": -5.101}}, "rates_per_second": {"about": "At 25, 100, 250 and 400 °C, for crossing one copy of that saddle from the site that its barrier counts from, by transition-state theory with no tunnelling or recrossing. The prefactors haven't been checked against measurements, and an error of 0.1 eV in a barrier changes a rate 49-fold at 25 °C and 5.6-fold at 400 °C.", "hopping, in the easiest direction": {"prefactor": "6.2e12, 7.8e12, 1.1e13, 1.4e13 (assumed to be kT/h, so these rates may be tenfold off or more)", "RPBE": "3.3e0, 1.2e3, 1.1e6, 5.1e7", "r²SCAN+rVV10": "9.7e-4, 1.8e0, 1.1e4, 1.4e6"}}, "routes_in_RPBE": {"barrier for hopping, in the easiest direction": "Routes of this height span the whole plane. On the corrected potential one of them has 11 moves, of 0.0, 1.3, 0.1, 0.9, 0.8, 0.1, 1.3, 0.1, 0.9, 1.0 and 0.1 Å, and advances by (-5.0, 0.0) Å. A move of under 0.3 Å is the surface's own rearrangement, such as a dimer's flip. At its highest saddle it is mostly the surface's atoms that move."}, "sites_and_saddles_in_RPBE": {"lowest site": {"nearest_neighbours_A": "1 Co at 2.29, 3 S at 2.40, 2 Co at 2.52", "height_over_the_clean_slab's_outermost_atom_A": 0.2, "most_displaced_atom_of_the_slab": "S, by 1.48 Å, with its neighbours 2 Co at 2.27, 1 Co at 2.37, 1 Mo at 2.40 Å", "adatom's_Bader_charge_e": 1.0, "adatom's_Hirshfeld_moment_muB_along_the_top_layer's": -0.25, "change_in_the_work_function_eV": -0.64, "atoms_around_the_adatom_A": "Mo 0.00 0.00 0.00; Co 0.92 -0.53 -2.03; S 2.08 -1.20 -0.07; S 0.67 2.31 0.05; S -1.66 -1.74 0.05; Co -1.70 -0.43 -1.81; Co -0.48 1.69 -1.81; Co -0.43 -2.66 -1.75; Co 2.09 1.71 -1.75; Co -2.93 1.69 -1.81; Co 2.11 -2.68 -1.79; Co 3.38 -0.49 -1.79; Co -0.42 0.25 -3.85"}, "saddle of the hop": {"energy_over_the_lowest_site_eV": 0.726, "nearest_neighbours_A": "1 Co at 2.17, 1 S at 2.38, 1 S at 2.39, 2 Co at 2.49", "height_over_the_clean_slab's_outermost_atom_A": 0.12, "most_displaced_atom_of_the_slab": "S, by 1.63 Å, with its neighbours 1 Co at 2.29, 1 Co at 2.30, 1 Mo at 2.39, 1 Co at 2.47 Å", "adatom's_Bader_charge_e": 0.86, "adatom's_Hirshfeld_moment_muB_along_the_top_layer's": -0.62, "change_in_the_work_function_eV": -0.61, "adatom's_rough_share_of_the_motion_along_the_path": 0.0, "atoms_around_the_adatom_A": "Mo 0.00 0.00 0.00; Co 0.87 0.47 -1.94; S -1.64 1.72 0.14; S 0.75 -2.27 0.14; Co -1.79 0.35 -1.69; Co -0.51 -1.74 -1.71; Co -0.45 2.59 -1.65; Co 2.05 -1.75 -1.67; Co 2.12 2.54 -1.66; Co 3.27 0.36 -1.77; Co -3.04 -1.71 -1.72; Co -0.49 1.16 -3.75; Co 0.80 -1.06 -3.75; S 3.89 1.57 -0.09"}, "other site 1": {"energy_over_the_lowest_site_eV": 0.069, "nearest_neighbours_A": "1 Co at 2.29, 1 S at 2.39, 2 S at 2.40, 2 Co at 2.55", "height_over_the_clean_slab's_outermost_atom_A": 0.22, "most_displaced_atom_of_the_slab": "S, by 1.41 Å, with its neighbours 1 Co at 2.27, 1 Co at 2.36, 1 Mo at 2.40, 1 Co at 2.42 Å", "adatom's_Bader_charge_e": 1.0, "adatom's_Hirshfeld_moment_muB_along_the_top_layer's": -0.24, "change_in_the_work_function_eV": -0.63, "atoms_around_the_adatom_A": "Mo 0.00 0.00 0.00; Co -0.87 0.50 -2.05; S -2.06 1.19 -0.10; S 1.69 1.70 0.03; S -0.63 -2.31 0.03; Co 0.52 -1.70 -1.83; Co 1.73 0.40 -1.83; Co -2.04 -1.74 -1.77; Co 0.48 2.64 -1.77; Co -2.06 2.67 -1.84; Co -3.34 0.45 -1.84; Co 2.99 -1.73 -1.81; Co -0.80 -1.01 -3.86; Co 0.48 1.20 -3.86"}, "other site 2": {"energy_over_the_lowest_site_eV": 0.071, "nearest_neighbours_A": "1 Co at 2.29, 2 S at 2.38, 1 S at 2.39, 2 Co at 2.54", "height_over_the_clean_slab's_outermost_atom_A": 0.23, "most_displaced_atom_of_the_slab": "S, by 1.37 Å, with its neighbours 1 Co at 2.26, 1 Mo at 2.38, 1 Co at 2.40, 1 Co at 2.45 Å", "adatom's_Bader_charge_e": 1.01, "adatom's_Hirshfeld_moment_muB_along_the_top_layer's": -0.21, "change_in_the_work_function_eV": -0.63, "atoms_around_the_adatom_A": "Mo 0.00 0.00 0.00; Co -0.88 0.51 -2.06; S -0.57 -2.31 0.06; S 1.72 1.65 0.06; S -2.07 1.19 -0.10; Co 1.74 0.39 -1.82; Co 0.53 -1.70 -1.82; Co 0.49 2.61 -1.76; Co -2.02 -1.73 -1.76; Co -3.35 0.45 -1.82; Co -2.06 2.68 -1.82; Co 3.00 -1.73 -1.90; Co 0.48 1.20 -3.85; Co -0.80 -1.02 -3.85"}, "other site 3": {"energy_over_the_lowest_site_eV": 0.096, "nearest_neighbours_A": "1 Co at 2.29, 2 S at 2.39, 1 S at 2.40, 2 Co at 2.52", "height_over_the_clean_slab's_outermost_atom_A": 0.2, "most_displaced_atom_of_the_slab": "S, by 1.48 Å, with its neighbours 2 Co at 2.27, 1 Co at 2.36, 1 Mo at 2.40 Å", "adatom's_Bader_charge_e": 1.0, "adatom's_Hirshfeld_moment_muB_along_the_top_layer's": -0.23, "change_in_the_work_function_eV": -0.63, "atoms_around_the_adatom_A": "Mo 0.00 0.00 0.00; Co 0.92 -0.53 -2.03; S 0.60 2.31 0.07; S -1.70 -1.68 0.07; S 2.08 -1.20 -0.08; Co -1.72 -0.43 -1.80; Co -0.49 1.70 -1.80; Co -0.43 -2.64 -1.73; Co 2.07 1.70 -1.73; Co 2.11 -2.69 -1.79; Co 3.39 -0.48 -1.79; Co -0.42 0.24 -3.85; Co -2.95 1.71 -1.87"}}, "clean_surface": {"work_function_eV": {"RPBE": 5.25, "r²SCAN+rVV10": 5.56}, "largest_Hirshfeld_moment_of_an_atom_muB": {"RPBE": 1.84, "r²SCAN+rVV10": 1.92}}, "free_atom": {"moment_muB": {"RPBE": 6.0, "r²SCAN+rVV10": 6.0}}, "run_times": ["r²SCAN+rVV10 relaxation of a bulk metal in the DFT code (2 atoms): 14 s on 8 vCPUs (AMD EPYC).", "r²SCAN+rVV10 relaxation of a clean slab (68 atoms): 347 s on 16 vCPUs (AMD EPYC).", "RPBE relaxation of a bulk metal in the DFT code (2 atoms): 13 s on 8 vCPUs (AMD EPYC).", "RPBE relaxation of a clean slab, 2 runs (68 atoms): 38 to 259 s each on 16 vCPUs (AMD EPYC).", "search for sites and paths on the learned potential PET-OMat-S v1.0.0 (69 atoms): 908 s on 8 vCPUs (AMD EPYC).", "RPBE single points that steer the search in the DFT code, 21 runs (69 atoms): 166 to 1,061 s each on 16 vCPUs (AMD EPYC, AMD EPYC 9R45, Intel Xeon, Intel Xeon 6975P-C).", "search for sites and paths on the learned potential PET-OMat-S v1.0.0, corrected to the DFT points so far, 6 runs (69 atoms): 674 to 2,396 s each on 16 vCPUs (AMD EPYC, Intel Xeon).", "RPBE points that settle a minimum, and its search for lower states, in the DFT code, 5 runs (69 atoms): 263 to 1,473 s each on 16 vCPUs (AMD EPYC, Intel Xeon).", "RPBE points that settle a saddle, and its search for lower states, in the DFT code, 4 runs (69 atoms): 391 to 969 s each on 16 vCPUs (AMD EPYC, AMD EPYC 9755).", "RPBE single point of a clean slab, with the search for lower states, in the DFT code (68 atoms): 495 s on 16 vCPUs (Intel Xeon).", "RPBE states of a free atom in the DFT code (1 atoms): 9 s on 8 vCPUs (AMD EPYC).", "r²SCAN+rVV10 single point of a clean slab, with the search for lower states, in the DFT code (68 atoms): 328 s on 16 vCPUs (AMD EPYC).", "r²SCAN+rVV10 states of a free atom in the DFT code (1 atoms): 32 s on 8 vCPUs (AMD EPYC).", "r²SCAN+rVV10 points that settle a saddle, and its search for lower states, in the DFT code, 3 runs (69 atoms): 1,609 to 2,441 s each on 16 vCPUs (AMD EPYC, Intel Xeon 6975P-C).", "r²SCAN+rVV10 points that settle a minimum, and its search for lower states, in the DFT code, 3 runs (69 atoms): 824 to 1,345 s each on 16 vCPUs (AMD EPYC, Intel Xeon)."]}